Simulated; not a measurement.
{"formula": "Sc", "space_group": "P6_3/mmc", "property": "sound speeds, the Debye temperature, and rough estimates of the thermal conductivity", "method": {"name": "Christoffel's equation for sound, starting from the crystal as relaxed in LDA", "program": "dft", "run_in": "LDA", "by_quantity": ["Debye temperature, longitudinal speed of sound, transverse speed of sound: LDA, from the elastic constants"], "in_general": "The elastic constants, from strained cells in the ground state's own method, give the speeds and the Debye temperature. Cahill's model gives the conductivity of a glass, and Slack's formula a rough one for the crystal, with no scattering calculated and the anharmonicity guessed from Poisson's ratio. In our test on 51 measured crystals, with r²SCAN's elastic constants, Slack's was typically off by a factor of 2.6, either way. The ground state's own program gives the stresses. Our own scripts fit the elastic constants to them, and apply the published formulas."}, "values": {"longitudinal_sound_speed_of_a_polycrystal_in_km/s": 5.79, "shear_sound_speed_of_a_polycrystal_in_km/s": 3.33, "Debye_mean_of_the_sound_speeds_in_km/s": 3.7, "highest_sound_speed_in_any_direction_in_km/s": 5.88, "lowest_sound_speed_in_any_direction_in_km/s": 3.24, "acoustic_impedance_of_a_polycrystal_in_MRayl": 19.2, "Debye_temperature_from_the_elastic_constants_in_K": 390, "least_lattice_thermal_conductivity_at_300_K_by_Cahill's_model_in_W/(m_K)": 0.78, "lattice_thermal_conductivity_at_300_K_by_Slack's_formula_in_W/(m_K)": null}, "structure": {"cell": {"a": 3.231, "c": 4.984}, "sites": [["Sc", "2c", "1/3", "2/3", 0.25]], "relaxed_in": "LDA", "starting_structure": "a measured one from the Crystallography Open Database"}, "notes_on_the_results": {"notes": ["Sound, from the elastic constants by the DFT code's LDA: in a polycrystal 5.79 km/s lengthwise and 3.33 in shear, from a bulk modulus of 61.9 GPa, a shear modulus of 36.8 GPa and a density of 3.31 g/cm³. Its acoustic impedance is 19.2 MRayl.", "The three waves' speeds in km/s are 5.88, 3.34 and 3.24 along a; 5.84, 3.24 and 3.24 along c. Over all directions they range from 3.24 to 5.88.", "Debye temperature: 390 K, from a mean speed of 3.70 km/s, which is over the single crystal's directions and weights the slowest waves most.", "Cahill's model gives 0.78 W/(m K) at 300 K for the conductivity that its lattice would have as a glass, which is roughly the least that it could have.", "In LDA it is a metal, whose electrons carry and scatter heat, so Slack's estimate is left out."]}, "run_times": {"this_calculation": ["LDA relaxation in a fixed cell for the elastic constants, 2 runs (2 atoms, 10,625 k-points, 1 step): 4 s each on 4 vCPUs (AMD EPYC).", "LDA relaxation in a fixed cell for the elastic constants, 2 runs (2 atoms, 10,625 k-points, 3 steps): 11 to 23 s each on 16 vCPUs (AMD EPYC).", "Together these used 9.6 vCPU-minutes."]}}